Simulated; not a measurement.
{"formula": "CaZnF4", "space_group": "I4_1/a", "property": "phonon spectrum", "method": {"name": "harmonic phonons by finite displacements in r²SCAN", "program": "The DFT code for the forces and phonopy 4.13 for the interpolation, with our own scripts for the force constants and sums", "known_error": "In our tests of r²SCAN on insulators without moments, the highest optical frequency at Γ, without any longitudinal shift, was typically 1.3% from the measured one (91 crystals) and the entropy at 298 K 1.2% (62), with nine in ten within about 6 and 4%, but one soft polar mode was 30% too low."}, "notes": ["The force constants are from frozen waves at 4 distinct wavevectors, on a superlattice that is at least 10 Å across.", "The LO–TO splitting is from Born charges and ε∞ found by perturbation theory with r²SCAN.", "The optical frequencies at Γ are without the shift of the longitudinal modes.", "The sums over the modes are given whether or not the crystal survives to each temperature, and leave out anharmonicity and thermal expansion.", "An instability between the calculated wavevectors could be missed, as could a weak one to a uniform strain.", "The Debye temperature is that of a Debye spectrum with the same mean frequency, and can lie far from the usual one, which rests on the sound waves.", "The dispersion's lines are in the reciprocal axes of the conventional cell, and run from Γ up to the wave that doubles the primitive cell. A point with * is interpolated, which is least sure for the lowest branches, and can make a real mode imaginary. At ζ = 0 the longitudinal modes have their shift for that direction.", "Wavevectors q are in the reciprocal axes of the conventional cell.", "The remaining notes are on the crystal's structure and ground state.", "The gap of a halide in r²SCAN is typically 25 to 35% too narrow, by our tests."], "caution": "The crystal's structure or ground state is in some doubt; see the notes after the results.", "values": {"has_imaginary_modes": false, "highest_frequency_cm-1": 523, "optical_frequencies_at_gamma_cm-1": [79, 82, 82, 83, 128, 128, 137, 183, 188, 188, 202, 206, 209, 223, 223, 246, 246, 274, 282, 282, 304, 304, 305, 320, 360, 404, 418, 418, 433, 460, 460, 468, 481], "highest_longitudinal_frequency_at_gamma_cm-1": 523, "frequencies_at_zone_boundary_cm-1": {"q = (1/2, 0, 1/2)": [32, 62, 91, 100, 105, 114, 129, 131, 138, 149, 162, 170, 185, 188, 196, 213, 235, 243, 249, 254, 269, 271, 289, 301, 305, 314, 336, 352, 396, 414, 429, 450, 462, 487, 489, 501], "q = (0, 0, 1)": [41, 41, 69, 69, 85, 85, 121, 121, 154, 154, 168, 168, 176, 176, 192, 192, 222, 222, 262, 262, 263, 263, 295, 295, 318, 318, 376, 376, 419, 419, 458, 458, 460, 460, 480, 480], "q = (1/2, 1/2, 0)": [83, 83, 92, 92, 112, 112, 114, 114, 140, 140, 151, 151, 176, 176, 199, 199, 257, 257, 270, 270, 285, 285, 304, 304, 316, 316, 322, 322, 408, 408, 427, 427, 473, 473, 489, 489]}, "dispersion_cm-1": {"(ζ, 0, 0)": {"ζ = 0": [0, 0, 0, 79, 82, 83, 128, 128, 131, 137, 183, 188, 188, 202, 206, 209, 223, 224, 246, 246, 274, 282, 304, 304, 305, 320, 335, 360, 404, 418, 433, 459, 459, 468, 481, 523], "ζ = 1/2*": [32, 60, 75, 96, 112, 126, 129, 135, 141, 148, 155, 159, 185, 195, 208, 218, 226, 243, 248, 255, 258, 275, 290, 294, 316, 316, 330, 355, 395, 415, 429, 450, 462, 485, 488, 505], "ζ = 1": [41, 41, 69, 69, 85, 85, 121, 121, 154, 154, 168, 168, 176, 176, 192, 192, 222, 222, 262, 262, 263, 263, 295, 295, 318, 318, 376, 376, 419, 419, 458, 458, 460, 460, 480, 480]}, "(ζ, ζ, 0)": {"ζ = 0": [0, 0, 0, 79, 82, 83, 128, 128, 131, 137, 183, 188, 188, 202, 206, 209, 223, 224, 246, 246, 274, 282, 304, 304, 305, 320, 335, 360, 404, 418, 433, 459, 459, 468, 481, 523], "ζ = 1/4*": [54, 58, 78, 79, 101, 117, 119, 127, 131, 157, 167, 168, 172, 187, 209, 215, 221, 235, 252, 280, 286, 287, 293, 295, 305, 308, 324, 348, 411, 411, 435, 435, 459, 481, 484, 511], "ζ = 1/2": [83, 83, 92, 92, 112, 112, 114, 114, 140, 140, 151, 151, 176, 176, 199, 199, 257, 257, 270, 270, 285, 285, 304, 304, 316, 316, 322, 322, 408, 408, 427, 427, 473, 473, 489, 489]}, "(0, 0, ζ)": {"ζ = 0": [0, 0, 0, 79, 82, 82, 112, 128, 128, 137, 183, 188, 188, 202, 206, 223, 223, 226, 246, 246, 274, 282, 282, 304, 304, 320, 360, 384, 418, 418, 433, 459, 459, 468, 481, 483], "ζ = 1/2*": [35, 35, 71, 71, 72, 82, 116, 128, 128, 156, 168, 168, 181, 197, 204, 204, 221, 224, 254, 258, 258, 288, 288, 301, 312, 312, 368, 382, 418, 418, 441, 460, 460, 472, 473, 484], "ζ = 1": [41, 41, 69, 69, 85, 85, 121, 121, 154, 154, 168, 168, 176, 176, 192, 192, 222, 222, 262, 262, 263, 263, 295, 295, 318, 318, 376, 376, 419, 419, 458, 458, 460, 460, 480, 480]}}, "density_of_states": {"bin_width_cm-1": 40, "percent_of_modes": [1, 6, 12, 11, 11, 8, 11, 13, 5, 2, 8, 6, 8, 0]}, "mean_frequency_cm-1": 256, "mean_frequency_by_element_cm-1": {"Ca": 233, "Zn": 182, "F": 280}, "debye_temperature_of_the_mean_frequency_K": 490, "widest_gap_cm-1": 6, "branch_groups": [{"branches": 28, "range_cm-1": [0, 384], "kinetic_energy_percent": {"F": 61, "Ca": 21, "Zn": 18}}, {"branches": 8, "range_cm-1": [390, 523], "kinetic_energy_percent": {"F": 86, "Zn": 12}}], "zero_point_energy_meV_per_atom": 47.5, "vibrational_free_energy_meV_per_atom": {"50 K": 47, "100 K": 45, "200 K": 32, "298 K": 10, "600 K": -98, "1000 K": -299}, "vibrational_entropy_J_per_K_mol_atoms": {"50 K": 2.1, "100 K": 7.3, "200 K": 17.6, "298 K": 25.6, "600 K": 41.7, "1000 K": 54.1}, "isochoric_heat_capacity_J_per_K_mol_atoms": {"50 K": 4.4, "100 K": 10.9, "200 K": 18.5, "298 K": 21.5, "600 K": 24.0, "1000 K": 24.6}, "isochoric_specific_heat_at_298_K_J_per_g_K": 0.712, "mean_on_site_force_constant_N_per_m": {"Ca": 146, "Zn": 194, "F": 107}, "rms_displacement_along_one_axis_at_298_K_Å": {"Ca": 0.097, "Zn": 0.111, "F": 0.131}, "rms_displacement_along_one_axis_at_0_K_Å": {"Ca": 0.048, "Zn": 0.047, "F": 0.067}, "rms_displacement_by_axis_at_298_K_Å": {"Ca": {"c": 0.088, "perpendicular to c": 0.101}, "Zn": {"c": 0.131, "perpendicular to c": 0.099}, "F": {"c": 0.12, "perpendicular to c": 0.136}}}, "measured": ["Measured: highest zone-centre phonon 474 cm⁻¹ (scheelite, single crystal, 300 K, Raman scattering)."], "structure": {"origin_choice": 2, "cell": {"a": 5.256, "c": 10.988}, "sites": [["Ca", "4a", 0, 0.25, 0.125], ["Zn", "4b", 0, 0.25, 0.625], ["F", "16f", 0.1795, 0.0095, 0.2857]], "relaxed_in": "r²SCAN", "starting_structure": "a measured one from the Crystallography Open Database"}, "ground_state": {"method": "r²SCAN", "program": "dft", "energy_above_hull_meV_per_atom": 13, "magnetic_order": "none"}, "notes_on_the_results": {"notes": ["The zone's boundary is listed only where a wave doubles the cell. The softest mode there has 47% of its kinetic energy on F, 40% on Zn and 13% on Ca. F moves furthest.", "The remaining notes are on the crystal's structure and ground state.", "Learned potentials relaxed some other structures of this formula and put them higher, and DFT didn't calculate them, so one may still be lower."]}, "run_times": {"this_property": ["r²SCAN single point, 11 runs (12 atoms, 128 k-points): 11 to 29 s each on 4 vCPUs (AMD EPYC), summing to 3.7 min.", "r²SCAN single point, 32 runs (24 atoms, 64 k-points): 10 to 17 s each on 16 vCPUs (AMD EPYC), summing to 7.1 min.", "r²SCAN DFPT permittivity and Born charges with their ground state (12 atoms, 75 k-points, further k-points of its own for the field's response): 8 s on 16 vCPUs (AMD EPYC).", "phonopy, phonon spectrum and thermal properties from given force constants (12 atoms): 6 s on 4 vCPUs (AMD EPYC).", "phonopy, phonon density of states from given force constants (12 atoms): 4 s on 4 vCPUs (AMD EPYC).", "phonopy, phonon dispersion from given force constants (12 atoms): 1 s on 4 vCPUs (AMD EPYC).", "Together these used 2.2 vCPU-hours."]}}